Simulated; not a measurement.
{"formula": "CuFeO2", "space_group": "R-3m", "property": "the optical frequencies, with the atoms that move in each", "method": {"name": "lattice dynamics at Γ, starting from the crystal as relaxed in r²SCAN+D4", "program": "our DFT code", "run_in": "r²SCAN+D4", "as_run": ["Our DFT code calculated the vibrations at Γ from displacements in r²SCAN+D4, for the relaxed crystal, in its magnetic order and averaged over that order's domains."], "in_general": "The harmonic frequencies at the zone centre of the primitive cell are calculated in the ground state's own method and magnetic order, for a metal or an insulator. They leave out the longitudinal shift, anharmonicity and the rest of the zone, so they can't show that a crystal is stable. Against 15 or more crystals' measurements, r²SCAN's and HSE06's highest frequency was typically 2 or 3% off, more if soft. Our DFT code gives the force constants, or VASP the forces on displaced atoms, from which our own scripts take them. The scripts impose the crystal's symmetry and the acoustic sum rule, and find the modes."}, "notes": ["Our DFT code calculated the vibrations at Γ from displacements in r²SCAN+D4, for the relaxed crystal, in its magnetic order and averaged over that order's domains."], "values": {"lowest_optical_vibration_at_Γ_in_cm⁻¹": 123, "highest_vibration_at_Γ_without_the_longitudinal_shift_in_cm⁻¹": 682}, "structure": {"cell": {"a": 3.018, "c": 17.064}, "sites": [["Cu", "3a", 0, 0, 0], ["Fe", "3b", 0, 0, 0.5], ["O", "6c", 0, 0, 0.1065]], "relaxed_in": "r²SCAN+D4", "starting_structure": "a measured one from the Crystallography Open Database"}, "notes_on_the_results": {"notes": ["Optical vibrations at Γ in cm⁻¹, each with the element that has the largest share of its kinetic energy: 123 (×2, 55% Cu), 309 (×2, 75% O), 324 (61% Fe), 335 (×2, 100% O), 623 (76% O), 682 (100% O). In a polar crystal these are the transverse frequencies.", "Each element's frequency in cm⁻¹, if one of its atoms moved in every primitive cell, all in step, with the other atoms held, as a root mean square over sites and directions: Cu 220, Fe 207 and O 434. That leaves out the forces between an atom and its own copies, the nearest 3.0 Å away, so an atom that moved alone could be far faster. The root mean square of all the frequencies at Γ, with the three acoustic ones as zero, is 342 cm⁻¹."]}, "run_times": {"this_calculation": ["Our DFT code, r²SCAN+D4 finite-difference Γ-point phonons with their ground state (16 atoms, 216 k-points, spin-polarised): 15 min on 16 vCPUs (AMD EPYC)."]}}